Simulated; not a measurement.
{"formula": "Ba4NiSbO8", "space_group": "Cmmm", "property": "phonon spectrum", "method": {"name": "harmonic phonons by finite displacements in r²SCAN+U", "program": "The DFT code for the forces and phonopy 4.13 for the interpolation, with our own scripts for the force constants and sums", "known_error": "In our tests of r²SCAN on magnetic insulators, mostly with a U, the highest optical frequency at Γ, without any longitudinal shift, was typically 1% from the measured one and at worst 35% (17 crystals), and the entropy, which lacks the spins' part, up to 22% too low (4)."}, "notes": ["The force constants are from frozen waves at 8 distinct wavevectors, on a superlattice that is at least 11 Å across.", "Its magnetic state has less symmetry than its space group, as has any distortion that comes with it, which can split modes, and where it makes two kinds of one named point, the softer is listed.", "The LO–TO splitting is from Born charges and ε∞ found by perturbation theory with PBEsol+U, on the crystal as relaxed in PBEsol+U, with a U of 6.2 eV on Ni, so the longitudinal modes and the highest frequency are less sure than the rest.", "The sums over the modes are given whether or not the crystal survives to each temperature, and leave out anharmonicity, thermal expansion and the spins' part.", "An instability between the calculated wavevectors could be missed, as could a weak one to a uniform strain.", "The Debye temperature is that of a Debye spectrum with the same mean frequency, and can lie far from the usual one, which rests on the sound waves.", "The dispersion's lines are in the reciprocal axes of the conventional cell, and run from Γ up to the wave that doubles the primitive cell. A point with * is interpolated, which is least sure for the lowest branches, and can make a real mode imaginary. At ζ = 0 the longitudinal modes have their shift for that direction. The moments make some equivalent directions unlike. Each line is only one of those, and its indices don't say which.", "Wavevectors q are in the reciprocal axes of the conventional cell. After ≡ comes the shortest equivalent one.", "The values leave out spin–orbit coupling.", "The remaining notes are on the crystal's structure and ground state.", "In our tests on oxides, the gap in r²SCAN with a U missed measured ones by 0.5 eV on average, and was about as often too wide as too narrow.", "r²SCAN+U can choose the wrong magnetic order, or give one to a crystal that really has none."], "values": {"has_imaginary_modes": false, "highest_frequency_cm-1": 668, "optical_frequencies_at_gamma_cm-1": [90, 93, 95, 109, 114, 116, 122, 130, 146, 149, 160, 163, 168, 184, 187, 198, 204, 227, 254, 254, 272, 272, 294, 310, 311, 346, 352, 360, 361, 368, 376, 380, 414, 429, 526, 542, 561, 561, 667], "frequencies_at_zone_boundary_cm-1": {"q = (0, 0, 1/2)": [43, 70, 71, 81, 84, 101, 102, 103, 122, 125, 125, 141, 159, 170, 171, 176, 199, 200, 202, 210, 230, 249, 256, 260, 300, 314, 322, 322, 339, 355, 373, 386, 388, 415, 432, 437, 492, 504, 511, 543, 652, 658], "q = (1, 0, 0) ≡ (0, 1, 0)": [47, 47, 77, 79, 97, 99, 111, 112, 115, 122, 129, 146, 146, 149, 162, 176, 184, 187, 198, 204, 233, 249, 251, 277, 278, 293, 310, 311, 347, 351, 360, 361, 367, 384, 386, 418, 460, 552, 561, 561, 570, 668], "q = (1/2, 1/2, 0)": [57, 72, 80, 80, 97, 97, 97, 115, 118, 127, 128, 134, 156, 172, 173, 174, 193, 196, 196, 206, 229, 251, 256, 265, 299, 315, 320, 324, 338, 356, 366, 386, 394, 407, 414, 456, 492, 500, 502, 556, 647, 658], "q = (1, 0, 1/2) ≡ (0, 1, 1/2)": [70, 75, 83, 85, 92, 97, 109, 112, 119, 122, 131, 138, 160, 170, 172, 173, 187, 189, 194, 199, 233, 256, 257, 268, 302, 315, 320, 326, 337, 355, 365, 385, 386, 399, 426, 456, 491, 499, 503, 562, 640, 660], "q = (1/2, 1/2, 1/2)": [71, 73, 93, 95, 100, 101, 101, 104, 117, 118, 141, 152, 153, 155, 176, 177, 191, 194, 214, 218, 261, 279, 280, 288, 291, 313, 318, 318, 331, 336, 379, 400, 402, 421, 421, 460, 476, 554, 566, 566, 610, 643]}, "dispersion_cm-1": {"(ζ, 0, 0)": {"ζ = 0": [0, 0, 0, 90, 93, 97, 109, 114, 116, 122, 130, 149, 160, 162, 163, 168, 184, 187, 204, 208, 227, 254, 254, 272, 272, 294, 311, 346, 352, 360, 361, 368, 376, 380, 410, 414, 429, 526, 542, 561, 616, 667], "ζ = 1/2*": [54, 71, 80, 88, 91, 95, 98, 116, 117, 128, 129, 133, 157, 170, 174, 175, 190, 194, 200, 209, 228, 249, 257, 265, 299, 315, 320, 324, 338, 356, 364, 379, 394, 409, 432, 444, 492, 502, 504, 554, 647, 659], "ζ = 1": [47, 47, 77, 79, 97, 99, 111, 112, 115, 122, 129, 146, 146, 149, 162, 176, 184, 187, 198, 204, 233, 249, 251, 277, 278, 293, 310, 311, 347, 351, 360, 361, 367, 384, 386, 418, 460, 552, 561, 561, 570, 668]}, "(0, ζ, 0)": {"ζ = 0": [0, 0, 0, 90, 93, 95, 109, 114, 116, 122, 130, 146, 149, 160, 163, 184, 187, 196, 198, 204, 237, 254, 254, 272, 272, 294, 310, 311, 346, 352, 360, 361, 368, 380, 399, 414, 449, 526, 561, 561, 573, 667], "ζ = 1/2*": [30, 30, 63, 85, 86, 102, 103, 111, 119, 121, 129, 147, 148, 153, 174, 175, 184, 189, 201, 202, 235, 251, 252, 275, 275, 293, 310, 311, 348, 349, 361, 361, 367, 383, 398, 408, 457, 537, 561, 561, 573, 668], "ζ = 1": [47, 47, 77, 79, 97, 99, 111, 112, 115, 122, 129, 146, 146, 149, 162, 176, 184, 187, 198, 204, 233, 249, 251, 277, 278, 293, 310, 311, 347, 351, 360, 361, 367, 384, 386, 418, 460, 552, 561, 561, 570, 668]}, "(0, 0, ζ)": {"ζ = 0": [0, 0, 0, 90, 93, 95, 109, 114, 118, 122, 130, 146, 160, 163, 166, 168, 184, 187, 198, 212, 227, 254, 254, 272, 273, 294, 310, 346, 351, 360, 361, 368, 376, 380, 410, 414, 429, 526, 542, 561, 618, 667], "ζ = 1/4*": [23, 37, 75, 86, 86, 97, 103, 108, 110, 123, 139, 143, 151, 169, 173, 182, 182, 190, 208, 211, 232, 233, 261, 268, 286, 310, 311, 334, 345, 359, 366, 381, 385, 411, 419, 427, 430, 518, 542, 547, 632, 666], "ζ = 1/2": [43, 70, 71, 81, 84, 101, 102, 103, 122, 125, 125, 141, 159, 170, 171, 176, 199, 200, 202, 210, 230, 249, 256, 260, 300, 314, 322, 322, 339, 355, 373, 386, 388, 415, 432, 437, 492, 504, 511, 543, 652, 658]}}, "density_of_states": {"bin_width_cm-1": 40, "percent_of_modes": [1, 5, 16, 10, 12, 7, 7, 8, 8, 7, 5, 3, 2, 4, 1, 2, 3]}, "mean_frequency_cm-1": 272, "mean_frequency_by_element_cm-1": {"Ba": 112, "Ni": 244, "Sb": 239, "O": 359}, "debye_temperature_of_the_mean_frequency_K": 521, "widest_gap_cm-1": 0, "zero_point_energy_meV_per_atom": 50.5, "vibrational_free_energy_meV_per_atom": {"50 K": 50, "100 K": 48, "200 K": 35, "298 K": 13, "600 K": -93, "1000 K": -291}, "vibrational_entropy_J_per_K_mol_atoms": {"50 K": 2.1, "100 K": 7.3, "200 K": 17.4, "298 K": 25.2, "600 K": 41.1, "1000 K": 53.5}, "isochoric_heat_capacity_J_per_K_mol_atoms": {"50 K": 4.6, "100 K": 10.8, "200 K": 18.0, "298 K": 21.1, "600 K": 23.8, "1000 K": 24.5}, "isochoric_specific_heat_at_298_K_J_per_g_K": 0.344, "mean_on_site_force_constant_N_per_m": {"Ba": 116, "Ni": 241, "Sb": 546, "O": 140}, "rms_displacement_along_one_axis_at_298_K_Å": {"Ba": 0.08, "Ni": 0.068, "Sb": 0.062, "O": 0.092}, "rms_displacement_along_one_axis_at_0_K_Å": {"Ba": 0.035, "Ni": 0.038, "Sb": 0.029, "O": 0.06}, "rms_displacement_by_axis_at_298_K_Å": {"Ba": {"a": 0.084, "b": 0.072, "c": 0.083}, "Ni": {"a": 0.07, "b": 0.065, "c": 0.07}, "Sb": {"a": 0.063, "b": 0.061, "c": 0.063}, "O": {"a": 0.094, "b": 0.088, "c": 0.093}}}, "structure": {"cell": {"a": 5.776, "b": 13.111, "c": 5.766}, "sites": [["Ba", "4i", 0, 0.3547, 0], ["Ba", "4j", 0, 0.1424, 0.5], ["Ni", "2a", 0, 0, 0], ["Sb", "2c", 0.5, 0, 0.5], ["O", "4i", 0, 0.1487, 0], ["O", "4j", 0, 0.3473, 0.5], ["O", "8o", 0.2557, 0, 0.2549]], "relaxed_in": "r²SCAN+U (U = 2.4 eV on Ni)", "starting_structure": "a calculated one, made by putting other elements into a structure from the Materials Project or the Crystallography Open Database and relaxing it with the learned potential PET-OMat"}, "ground_state": {"method": "r²SCAN+U", "program": "dft", "energy_above_hull_meV_per_atom": 0, "magnetic_order": "antiferromagnetic"}, "notes_on_the_results": {"notes": ["The optical frequencies at Γ are without the shift of the longitudinal modes, which takes none above the highest.", "The zone's boundary is listed only where a wave doubles the cell. The softest mode there has 53% of its kinetic energy on Ba, 25% on Sb and 22% on O, and moves the atoms mostly along a. O moves furthest.", "The spectrum has no gap wider than 6 cm⁻¹.", "The forces are those of its calculated antiferromagnetic order at 0 K."]}, "run_times": {"this_property": ["r²SCAN+U single point, 119 runs (spin-polarised): from 41 s (28 atoms, 144 k-points) to 5.0 min (56 atoms, 72 k-points) on 16 vCPUs (AMD EPYC), summing to 4.6 h.", "PBEsol+U single point, 2 runs (28 atoms, 24 k-points, spin-polarised): 14 to 23 s each on 4 vCPUs (AMD EPYC).", "PBEsol+U single point, 2 runs (28 atoms, 96 k-points, spin-polarised): 21 to 23 s each on 16 vCPUs (AMD EPYC).", "PBEsol+U search for the lowest filling of the orbitals (28 atoms, 9 k-points, spin-polarised, light settings): 23 s on 4 vCPUs (AMD EPYC).", "PBEsol+U relaxation (28 atoms, 48 k-points, spin-polarised, 5 steps): 25 s on 16 vCPUs (AMD EPYC).", "PBEsol+U single point with band energies, 2 runs (28 atoms, 96 k-points, spin-polarised): 42 s (bands at 43 k-points) and 48 s (bands at 105 k-points) on 16 vCPUs (AMD EPYC).", "PBEsol+U DFPT permittivity and Born charges with their ground state (28 atoms, 96 k-points, further k-points of its own for the field's response, spin-polarised): 6.2 min on 16 vCPUs (AMD EPYC).", "phonopy, phonon spectrum and thermal properties from given force constants (14 atoms): 5 s on 4 vCPUs (AMD EPYC).", "phonopy, phonon density of states from given force constants (14 atoms): 3 s on 4 vCPUs (AMD EPYC).", "phonopy, phonon dispersion from given force constants (14 atoms): 2 s on 4 vCPUs (AMD EPYC).", "Together these used 76 vCPU-hours."]}}